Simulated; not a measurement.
{"formula": "TiVMn2", "space_group": "Fm-3m", "property": "optical response and colour of a metal", "method": {"name": "r²SCAN", "program": "dft", "known_error": "In our tests on 21 metals, its reflectance near 633 nm missed the measured one by 4 percentage points in the median, but by 19 to 28 in copper, TiN and AuAl₂, and in an earlier test by 38 in VN."}, "notes": ["The spectrum is that of independent particles, without local fields or spin–orbit coupling. The free electrons' damping isn't calculated, but taken as 0.1 eV. The transitions between bands are smeared by 0.1 eV, and their lifetimes, which would smooth peaks and dips, are left out.", "A reflectance is a flat surface's at normal incidence, and the colour is that of its mirror reflection in daylight. They and ε are means over polarisations. The film is free-standing and has that mean ε, and the sunlight is AM1.5G. The sphere is far smaller than the wavelength, and a value for a range is a mean over photon energy. The dip is the lowest clear local minimum from 390 to 750 nm, and its place is only rough.", "These are the figures of the magnetic order that is given, and can change much with that order. The plasma energy and colour can be far off if the moments are false.", "The lowest plasmon is taken as the first energy at which ε₁ rises through zero with an ε₂ under 2, or under 5 if that zero is sharp. The strongest peak of energy loss can lie far higher. Over 8 eV ε₁ often grazes zero, so the plasmon can be many eV wide, and another zero could have counted. Its energy hasn't been tested against measurement.", "The remaining notes are on the crystal's structure and ground state.", "r²SCAN can give a metal moments that are too large, or that the real one lacks, and can choose the wrong order."], "values": {"unscreened_plasma_energy_of_free_electrons_eV": 4.92, "lowest_plasmon_eV": 10.04, "interband_onset_eV": null, "reflectance_percent": {"450 nm": 48, "550 nm": 51, "633 nm": 52, "650 nm": 53}, "permittivity_at_633_nm": {"ε1": 2.1, "ε2": 20}, "dip_in_reflectance": {"wavelength_nm": 430, "reflectance_percent": 47}, "interband_ε2": {"0.5 eV": 36, "0.75 eV": 45, "1 eV": 45, "1.25 eV": 34, "1.5 eV": 28, "2 eV": 20, "3 eV": 18, "5 eV": 11}, "colour_CIELAB": {"L*": 77, "a*": -1, "b*": 3, "C*": 3}, "sunlight_absorbed_by_an_opaque_piece_percent": 41, "daylight_through_a_10_nm_film_percent": 22, "absorption_of_a_small_sphere_in_water_um2_per_um3": {"400 to 700 nm": 12, "700 to 1350 nm": 4.6}, "mean_interband_ε2_from_800_to_2500_nm": 38}, "structure": {"cell": {"a": 5.932}, "sites": [["Ti", "4a", 0, 0, 0], ["V", "4b", 0.5, 0.5, 0.5], ["Mn", "8c", 0.25, 0.25, 0.25]], "relaxed_in": "r²SCAN", "starting_structure": "a calculated one from the Open Quantum Materials Database"}, "ground_state": {"method": "r²SCAN", "program": "dft", "energy_above_hull_meV_per_atom": 22, "magnetic_order": "ferrimagnetic"}, "notes_on_the_results": {"notes": ["The mean ε₁ first rises through zero at 1.84 eV, but with an ε₂ of 21 that is too damped to count as a plasmon. The lowest zero that is sharp, or has little loss, is the plasmon at 10.04 eV.", "Up to 8 eV, the mean ε₂ of the transitions between bands has local peaks of 46 at 0.9 eV, 28 at 4.0 eV and 4.7 at 7.6 eV. It is already over 1 at 0.3 eV, the lowest energy that is looked at, so no onset is given. A clear window, in which it stays under 1 just above the plasmon, is looked for only where the plasmon lies under 5 eV.", "The absorption of a small sphere of it in water has no strong, clear peak between 0.5 and 5 eV, but rises to 39 μm² per μm³ by 5 eV. The sphere's plasmon needs ε₁ near −3.5 and a small ε₂.", "The remaining notes are on the crystal's structure and ground state.", "Another structure of this formula, one from OQMD in space group P4/mmm, lies 17 meV per atom below the crystal."]}, "run_times": {"this_property": ["r²SCAN single point with independent-particle optics (4 atoms, 16×16×16 k-mesh, 68 bands, k·p interpolation between the k-points, spin-polarised): 69 s on 4 vCPUs (AMD EPYC)."]}}